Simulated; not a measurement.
{"fragment": "W(CH3)Br4", "formula": "WCH3Br4", "face": "W(110)", "about": "Part of a network of reactions for the thermal atomic layer deposition of W on itself. The slab was cut from the crystal at rev-vdW-DF2's lattice (a = 3.172 Å), and is 6.7 Å thick, with its lowest 50% of atoms held. In rev-vdW-DF2's tests of this slab with Cl, CO and an adatom, a finer k-mesh than the energies' moved an energy of adsorption by up to 0.04 eV (2.1%), a wider cell (where the site was the same) by 0.010 eV (0.5%), and more held layers by 0.02 eV (0.8%), where the percentages are of those energies' mean size.", "method": "Plane-wave PAW DFT. rev-vdW-DF2 made the structures and vibrations, from starts that learned potentials proposed, and r²SCAN+rVV10, optB88-vdW and RPBE are single points on those structures. optB88-vdW is close kin to rev-vdW-DF2, so their agreement shows little, and RPBE has no dispersion, so it binds large fragments too weakly. A star marks what is adsorbed. Each fragment is alone in its cell on a clean face, where a film that grows is crowded and rough. Energies are electronic, with no zero-point energy unless they say so. The slab is W64, with its lowest 32 atoms held, in a cell of 1.14 nm² by 25 Å, with a dipole correction. Its k-mesh is 3×3 for structures and 3×3 for energies, which are extrapolated from a Gaussian smearing of 0.2 eV. Each energy had a search for lower electronic states. rev-vdW-DF2's also tested for a magnet, and the other methods have spin only where it found one. Free molecules and solids were relaxed in rev-vdW-DF2 too, in cells and meshes of their own, and each method has one cutoff for them and the slab. Atoms count as bonded within 1.22 times the sum of their covalent radii plus 0.1 Å, and hollows of different stacking aren't told apart. Wavenumbers are with the slab held still, so by the reduced mass the stretch of a bond to one of its atoms is too low, by up to about half where that atom is much the lighter.", "search": "The learned potential PET-MAD relaxed 112 starts, which were made by docking it at random sites. It then tried 96 changes to the lowest. Another learned potential relaxed 144 more starts. DFT relaxed 6 of the proposed structures. Its state came from none of those searches' starts, but from a second search or a saddle's descent.", "known_errors": ["Against 9 binding energies of H, O and small molecules on Ru, Rh and Ir, derived from measurements, the mean absolute error was 0.33 eV (29% of the mean size) in rev-vdW-DF2, 0.49 (43%) in r²SCAN+rVV10, 0.33 (29%) in optB88-vdW and 0.29 (25%) in RPBE. In rev-vdW-DF2, all of them were too strong. RPBE's error is mostly that of NH₃ and two alkanes, which it binds too weakly or not at all. In rev-vdW-DF2, 7 differences between them of over 0.2 eV (0.61 on average) were 25% off, and 100% had the right sign. So rev-vdW-DF2 missed our pass mark (0.2 eV and 25%, with differences under 50% off and 85% right in sign). Trends between faces are barely tested. No measured case had a halogen, a precursor or a large ligand, or was on Mo or a compound.", "In all 26 whole reactions that were checked against tabulated enthalpies (of metal halides, carbonyls and RuO₄), all four methods put the way from the gaseous precursor to the film too far uphill, by a mean 1.6 to 1.9 eV a molecule (47% to 57% of the mean size). Their spread doesn't show this error, and how it's shared among the steps is unknown.", "A random 75 early fragments were searched again, about three times as hard and from another seed. In rev-vdW-DF2 that found a state over 0.1 eV lower (3% of a mean formation energy) in 6 of them, by at most 0.8 eV. The larger ones among them had had about 50 to 65 starts on PET-MAD, where later ones have 112."], "first_starts_that_became_something_else_on_PET-MAD": {"W(CH3)Br3* + Br*": 41, "W(CH3)Br* + 3 Br*": 23, "W(CH3)Br2* + 2 Br*": 12, "WBr* + CH2* + 3 Br* + H*": 1, "others": 2}, "formation_energy_eV": {"reaction": "W(solid) + 4 HBr(g) + CH4(g) → W(CH3)Br4* + 2.5 H2(g)", "rev-vdW-DF2": -5.32, "r²SCAN+rVV10": -5.86, "optB88-vdW": -5.45, "RPBE": -2.98, "range": "2.88 eV, 59% of their mean size (0.54 eV without RPBE)", "signs": "agree"}, "in_rev-vdW-DF2": {"bonded": "W to 4 W; Br to 2 W (×2); Br to 1 W; C to 1 W", "bonds_to_the_slab_Å": {"W1–W(s)": [2.69, 2.69, 2.78, 3.24], "Br2–W(s)": [2.7, 2.75], "Br3–W(s)": [2.56], "Br5–W(s)": [2.7, 2.75], "C6–W(s)": [2.26]}, "own_bonds_Å": {"W1–Br2": 2.77, "W1–Br3": 2.67, "W1–Br4": 2.63, "W1–Br5": 2.78, "W1–C6": 2.37, "W1–H7": 2.02, "C6–H7": 1.15, "C6–H8": 1.11, "C6–H9": 1.11}, "bader_charge_e": -1.4, "bader_charges_e": {"W1": 0.88, "Br2": -0.44, "Br3": -0.45, "Br4": -0.52, "Br5": -0.44, "C6": -0.52, "H7": 0.04, "H8": 0.02, "H9": 0.02}, "work_function_eV": {"clean": 5.02, "with_it": 5.28}, "d_band_centre_of_the_bonded_atoms_when_clean_eV": 0.0, "largest_move_of_a_slab_atom_Å": 0.15, "wavenumbers_cm-1": "30 33 49 60 70 78 82 100 112 122 136 148 152 181 187 202 280 341 436 619 621 1265 1280 1381 2438 2855 2909", "structure_Å": "W1 0.00 0.00 2.12; Br2 1.19 2.49 2.34; Br3 2.13 -1.50 2.70; Br4 -0.02 0.01 4.75; Br5 -1.95 -1.97 2.33; C6 -1.93 1.36 2.26; H7 -1.40 0.98 3.20; H8 -2.95 0.97 2.48; H9 -1.91 2.44 2.49; W(s) -0.62 -1.55 0.02; W(s) -1.51 1.07 0.05; W(s) 2.09 -1.48 0.14; W(s) 1.26 1.11 0.02; W(s) 0.29 3.70 0.03; W(s) -3.39 -1.51 0.03"}, "doubts": ["Some of these results are doubtful; see the notes after them."], "notes_on_the_results": {"doubts": ["In DFT 5 of its 6 starts didn't stay whole, and the lowest of those became W(CH3)Br* + 3 Br*, so this minimum may be a high and short-lived one, whose energy is no guide to how strongly the face binds it."]}, "run_times": ["a search for a fragment's poses with the learned potential PET-MAD (73 atoms): 516 s on 16 vCPUs (Intel Xeon).", "relaxations with a learned potential, and not DFT (73 atoms): 17 s on one shared H100.", "rev-vdW-DF2 relaxation of a slab, 7 runs (64 to 73 atoms): 78 to 2,023 s each on 16 vCPUs (Intel Xeon).", "rev-vdW-DF2 single point on a slab, with a search for lower electronic states, 3 runs (64 to 73 atoms): 122 to 322 s each on 16 vCPUs (AMD EPYC, Intel Xeon).", "r²SCAN+rVV10 single point on a slab, with a search for lower electronic states, 2 runs (64 to 73 atoms): 151 to 353 s each on 16 vCPUs (AMD EPYC, Intel Xeon).", "optB88-vdW single point on a slab, with a search for lower electronic states, 2 runs (64 to 73 atoms): 45 to 81 s each on 16 vCPUs (AMD EPYC).", "RPBE single point on a slab, with a search for lower electronic states, 2 runs (64 to 73 atoms): 29 to 82 s each on 16 vCPUs (AMD EPYC).", "rev-vdW-DF2 force constants of an adsorbate by finite differences in the DFT code, 2 runs (73 atoms): 1,282 to 2,401 s each on 16 vCPUs (Intel Xeon)."]}